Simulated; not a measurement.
{"formula": "La2BrCl5", "space_group": "Pm", "property": "refractive index and optical absorption", "method": {"name": "r²SCAN+rVV10 by independent particles, moved to HSE06's gap, without excitons, local fields, phonons or spin–orbit coupling", "program": "dft", "known_error": "In our tests on 54 crystals with direct gaps over 1.2 eV, it missed the refractive index measured below the gap by 3% on average, while Abbe numbers were about a quarter too high, and absorption near the edge was often only half the measured."}, "notes": ["r²SCAN+rVV10 misplaces the f levels of La, so the transitions from or to them are unreliable.", "The onsets rest on HSE06's gap, which is too narrow in such halides, and leave out excitons, which lower a real edge and so take back part of that error. In our tests on five, that gap lay from 1.5 eV under the measured edge of absorption to 0.3 above it.", "The remaining notes are on the crystal's structure and ground state.", "The gap of a halide in r²SCAN+rVV10 is typically 25 to 35% too narrow, by our tests."], "caution": "Some of these results are doubtful; see the notes after them.", "structure": {"cell": {"a": 7.415, "b": 4.389, "c": 7.565, "beta": 118.48}, "sites": [["La", "1a", 0, 0, 0], ["La", "1b", 0.3357, 0.5, 0.6666], ["Br", "1a", 0.3943, 0, 0.4123], ["Cl", "1a", 0.0578, 0, 0.6336], ["Cl", "1a", 0.5786, 0, 0.9424], ["Cl", "1b", 0.2752, 0.5, 0.0204], ["Cl", "1b", 0.7634, 0.5, 0.7332], ["Cl", "1b", 0.9733, 0.5, 0.2505]], "relaxed_in": "r²SCAN+rVV10", "starting_structure": "a calculated one from the Open Quantum Materials Database"}, "values": {"refractive_index_at_long_wavelengths": 1.91, "electronic_permittivity": 3.63, "refractive_index_at_589_nm": 1.94, "refractive_index_at_589_nm_by_polarisation": {"at 4° from a": 1.92, "nearly perpendicular to the ab plane": 1.94, "along b": 1.97}, "birefringence_at_long_wavelengths": 0.044, "birefringence_at_589_nm": 0.048, "abbe_number": 36, "onset_of_direct_absorption_at_1_per_μm_eV": 5.51, "onset_above_band_gap_eV": 0.08, "onset_of_direct_absorption_at_10_per_μm_eV": 5.61, "direct_absorption_at_589_nm_per_μm": 0, "efficiency_of_an_ideal_solar_cell_0.5_μm_thick_by_direct_absorption_percent": 0.0}, "ground_state": {"method": "r²SCAN+rVV10", "program": "dft", "energy_above_hull_meV_per_atom": 4, "magnetic_order": "none"}, "notes_on_the_results": {"notes": ["Every transition is moved up by 1.23 eV, which makes the least direct gap 5.42 eV, as in HSE06. That is also its band gap.", "The transition across r²SCAN+rVV10's least direct gap, at Γ, is forbidden or nearly so: its Kane energy 2|p|²/m is under 0.01 eV. The first transition at that point whose mean Kane energy is 1 eV or more lies 1.96 eV higher.", "The polarisations' onsets lie close together: their spread, from where one reaches 1 per μm to where all do, is 0.05 eV.", "Up to 12 eV, the mean ε₂, smoothed by 0.1 eV, has peaks of 1.9 at 5.8 eV and 7.2 at 8.7 eV.", "Spin–orbit coupling, which is left out, narrows the least direct gap by 0.08 eV, and may move the onsets by as much."]}, "run_times": {"this_property": ["HSE06 single point with band energies (8 atoms, 30 k-points, bands at 7 k-points): 18 s on 16 vCPUs (Intel Xeon).", "r²SCAN+rVV10 single point with independent-particle optics (8 atoms, 96 k-points, 48-point k-mesh for the optics, 96 bands, k·p interpolation between the k-points): 46 s on 4 vCPUs (Intel Xeon).", "r²SCAN+rVV10 single point with independent-particle optics (8 atoms, 96 k-points, 1 k-point for the optics, 44 empty bands): 29 s on 4 vCPUs (Intel Xeon).", "Together these used 9.8 vCPU-minutes."]}}